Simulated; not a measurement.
{"formula": "SbSF", "space_group": "Pnma", "property": "orbital make-up of the electronic states", "method": {"name": "r²SCAN+rVV10, with Löwdin's projections of the states", "program": "our DFT code", "known_error": "In our tests on 61 crystals, our DFT code and VASP agreed within 0.05 eV on a centre and 1 point on a share nine times in ten, but another choice of orbitals often changes a share by 10 to 60% of itself, and typically moves a centre by 0.1 eV, or by 0.3 for an early metal's d and 0.7 for a metal's p."}, "notes": ["Our DFT code projects the states on free atoms' orbitals, made orthogonal by Löwdin's method, and our own script averages over energy, so counts and shares are approximate.", "A shell's centre is the mean energy of the middle 80% of its filled states, over all its element's atoms, and its marks are the means around their 10% and 90% points. Its count includes its share of the bonds, so a formally empty shell has one too.", "What a shell has below the lowest energy that is counted, as in the 2s bands of N, O and F, is left out, so its count can be short.", "Energies are from the valence-band top, and states are counted down to −12 eV, or −17 for Sb 5s. A shell may have gaps between its marks, so its centre is a mean and needn't be a level. Weight in a distant band can pull a mark far out, and the centre too.", "The shares of the highest filled and the lowest empty state are means over any states that are degenerate with them. Those within 0.3 eV can differ, since a flatter band nearby can outweigh that state.", "The rest of the states lies in shells that aren't named, such as most elements' outer s, or in no orbital, as between the atoms.", "These states are calculated without spin–orbit coupling, which would split Sb 5p.", "The remaining notes are on the crystal's structure and ground state.", "The gap in r²SCAN+rVV10 is typically 20 to 30% too narrow, by our tests."], "values": {"filled_shells": {"Sb 5s": {"electrons_per_atom": 1.8, "centre_eV": -7.32, "lower_mark_eV": -11.7, "upper_mark_eV": -0.9}, "Sb 5p": {"electrons_per_atom": 1.7, "centre_eV": -3.53, "lower_mark_eV": -5.7, "upper_mark_eV": -0.9}, "S 3p": {"electrons_per_atom": 4.5, "centre_eV": -2.45, "lower_mark_eV": -6.1, "upper_mark_eV": -0.8}, "F 2p": {"electrons_per_atom": 5.6, "centre_eV": -4.24, "lower_mark_eV": -6.0, "upper_mark_eV": -2.2}}, "shares_within_0.3_eV_of_the_valence_band_top_percent": {"S 3p": 54, "Sb 5p": 19, "Sb 5s": 17, "F 2p": 8, "the rest": 2}, "shares_within_0.3_eV_of_the_conduction_band_bottom_percent": {"Sb 5p": 63, "S 3p": 15, "Sb 5s": 5, "F 2p": 2, "the rest": 16}, "shares_of_the_highest_filled_state_percent": {"S 3p": 56, "Sb 5p": 20, "Sb 5s": 16, "F 2p": 7, "the rest": 2}, "shares_of_the_lowest_empty_state_percent": {"Sb 5p": 64, "S 3p": 16, "Sb 5s": 7, "the rest": 13}}, "structure": {"cell": {"a": 5.779, "b": 3.716, "c": 10.72}, "sites": [["Sb", "4c", 0.148, 0.25, 0.132], ["S", "4c", 0.2527, 0.25, 0.4627], ["F", "4c", 0.008, 0.25, 0.7752]], "relaxed_in": "r²SCAN+rVV10", "starting_structure": "a calculated one from the Open Quantum Materials Database"}, "ground_state": {"method": "r²SCAN+rVV10", "program": "our DFT code", "energy_above_hull_meV_per_atom": 78, "magnetic_order": "none"}, "run_times": {"this_property": ["Our DFT code, r²SCAN+rVV10 single point with density of states (12 atoms, 105 k-points, 900-point k-mesh for the density of states): 19 s on 16 vCPUs (AMD EPYC)."]}}